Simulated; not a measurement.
{"molecule": "BH(iPr)2", "what": "How diisopropylborane ionises, takes up an electron and breaks into ions, in the gas", "formula": "C6H15B", "ligands": {"iPr": "isopropyl"}, "about": "Each species is calculated as one molecule in vacuum, in its lowest form found. Molecules are chosen to fill series, and some have never been made.", "series": ["The ions of MH(iPr)2, in the gas", "The ions of BHX2, in the gas", "The ions of BH₃₋ₙ(iPr)ₙ, in the gas", "Ions by the loss of H from MH(iPr)2, in the gas", "Ions by the loss of H from BHX2, in the gas", "Ions by the loss of H from BH₃₋ₙ(iPr)ₙ, in the gas", "Ions by the loss of iPr from MH(iPr)2, in the gas", "Ions by the loss of X from BHX2, in the gas", "Ions by the loss of iPr from BH₃₋ₙ(iPr)ₙ, in the gas"], "method": {"program": "PySCF 2.15.1, with density fitting. Our own code converges most of its orbitals, by direct minimisation, moves the atoms, and does some of its sums in a faster order.", "structures": "Relaxed in ωB97X-D3(BJ) and def2-TZVP (def2-SVP on C and H past 12 atoms), with core potentials beyond Kr, and with diffuse s and p functions for an anion. Differences of its forces gave the harmonic vibrations. Hirshfeld's charges and spins rest on spherical, spin-restricted Hartree–Fock atoms in their ground configurations, with fractional fillings.", "search": "A neutral's shapes, conformers and spins were searched with the learned potential OrbMol-v2, and then with DFT. Each ion was relaxed in its likely spins, first in def2-SVP, from the neutral's structure, from forms that the potential proposed and, with up to 8 atoms, from stretched and bent ones. It's the lowest form that any start reached, even if its bonds changed. Other isomers weren't searched for, and may lie lower.", "energies": "Differences of single points on those structures, with all electrons and scalar relativity (X2C), in x2c-TZVPPall with diffuse s, p and d functions (on H, x2c-TZVPall with a diffuse s). Each electronic state is the lowest found in ωB97X-D3(BJ), and the other methods start from it. Open shells are unrestricted, and so is a singlet where that was found to lower it. The main method is ωB97M-V, whose VV10 term is added after convergence, and B2GP-PLYP is a double hybrid. Each species has the spin that is lowest in ωB97M-V, unless all three other functionals put another lower. PBE0, and r²SCAN more so, tend to spread a hole or an extra electron too widely, which makes such ions too stable. An anion counts only if it holds its electron, in ωB97M-V and at its own structure, since the energy of one that doesn't depends on the basis.", "CCSD(T)": "On BHandHLYP's determinant of the same state, in x2c-QZVPPall with diffuse s to f functions (on H, x2c-TZVPPall with diffuse s and p). The empty orbitals are cut to the natural ones with fillings over about 10⁻⁴, and MP2 adds the rest. The valence is correlated, with the outer core of groups 1 to 12 and the filled d shell of groups 13 and 14. It isn't extrapolated to a complete basis.", "shared_terms": "Every method's value includes the same spin–orbit shift, from two-component X2C with Boettger's screening, in a split-valence basis, with 30% exact and 70% non-collinear Slater exchange, whose spin part is scaled where a transition metal's spin would otherwise change. In tests that scaling itself lowered a state by up to 0.14 eV (2% of an ionisation energy), and which states had it isn't recorded. The shift can also miss much of a degenerate level's lowering, which matters most in small radicals of heavy metals. Adiabatic values and thresholds are for 0 K, with the same unscaled zero-point energies. Vertical ones have none. An affinity is positive where the anion lies below the neutral.", "neutrals_whose_search_was_refined_in_PBE0-D3(BJ)_in_dft": ["BH(iPr)2", "B(iPr)2", "iPr"]}, "checks_against_measurements": ["On 58 measured vertical ionisation energies of main-group molecules (all closed-shell, and mostly halides, hydrides and organics), ωB97M-V is off by a mean of 0.14 eV (1.3%), which passes the limit of 3% that was set beforehand, as do its trends. Its mean signed error is -0.7%, and its largest is 0.64 eV. Its differences between related molecules are 8% off, and 123 of the 123 that are clearly not zero have the right sign. The other methods' mean errors are PBE0-D3(BJ) 2.6% on 58, r²SCAN-D4 3.9% on 58, B2GP-PLYP-D3(BJ) 1.5% on 58, CCSD(T) 0.8% on 57.", "On 34 measured adiabatic ionisation energies of main-group molecules (mostly small hydrides, halides and alkyls, and none of Ga, In, Sn or Zn), ωB97M-V is off by a mean of 0.16 eV (1.6%), which passes the limit of 3% that was set beforehand, as do its trends. Its mean signed error is -1.5%, and its largest is 0.49 eV. Its differences between related molecules are 6% off, and 62 of the 63 that are clearly not zero have the right sign. The other methods' mean errors are PBE0-D3(BJ) 2.0% on 52, r²SCAN-D4 2.6% on 52, B2GP-PLYP-D3(BJ) 1.4% on 52, CCSD(T) 0.7% on 52. Cases that ωB97M-V was probably fitted to don't count for it.", "On 16 measured thresholds of dissociative ionisation (of halomethanes, three hydrides and three carbonyls), ωB97M-V is off by a mean of 0.25 eV (2.1%), which passes the limit of 3% that was set beforehand, as do its trends. It had no case like this one, so this counts as unchecked.", "Vertical affinities and the other thresholds have no check of their own."], "check_of_the_search": "120 of these molecules, of up to 25 atoms, were drawn at random and calculated again from other starts, with twice the search. Of 63 main-group ones, 59 kept their ionisation energies and adiabatic affinity within 0.05 eV (about 0.5% of an ionisation energy), and in 1 a value changed by over 0.2 eV or only one search found the ion. Of 57 with a transition metal, 54 kept their ionisation energies and adiabatic affinity within 0.05 eV (about 0.5% of an ionisation energy), and in none a value changed by over 0.2 eV or only one search found the ion.", "check_in_a_second_code": "Psi4 1.11 repeated ωB97M-V's single points for 56 small molecules drawn at random, from its own first guess and with no search for the electronic state. Of 99 adiabatic ionisation energies and affinities, 88 agree within 0.02 eV (about 0.2% of an ionisation energy, or 1% of an affinity), and 9 differ by over 0.1 eV. In 8 of those Psi4's total energies are the higher, as they would be if it stopped in a higher state. The median difference is 0.3 meV. ", "doubts": ["Some of these results are doubtful; see the notes after them."], "ionisation": {"vertical_ionisation_energy": {"eV": {"ωB97M-V": 9.94, "PBE0-D3(BJ)": 9.59, "r²SCAN-D4": 9.34, "B2GP-PLYP-D3(BJ)": 9.85, "CCSD(T)": 10.06}, "agreement": "They agree on its sign, and span 0.72 eV (7% of ωB97M-V's).", "of_which_eV": {"spin–orbit": 0.0}}, "adiabatic_ionisation_energy": {"eV": {"ωB97M-V": 9.04, "PBE0-D3(BJ)": 8.75, "r²SCAN-D4": 8.56, "B2GP-PLYP-D3(BJ)": 8.97, "CCSD(T)": 9.14}, "agreement": "They agree on its sign, and span 0.58 eV (6% of ωB97M-V's).", "of_which_eV": {"zero-point": -0.1, "spin–orbit": 0.0}}, "the_ion's_relaxation_from_the_neutral's_structure_in_ωB97M-V_eV": -0.8, "the_orbital_that_is_emptied_in_ωB97M-V": {"percent_on": {"C 2p": 62, "B 2p": 20, "H 1s": 14}, "rms_radius_Å": 2.1, "without_that_electron_it_is_a": "doublet"}}, "attachment": {"notes": ["At the neutral's structure, BH(iPr)2⁻ isn't bound in these calculations, so no vertical affinity is given.", "The lowest form found of BH(iPr)2⁻ doesn't hold its electron in ωB97M-V."]}, "breaking": {"a_threshold_is": "The least energy that an electron has to bring, for two parts at rest in their lowest forms. An ion can appear later than that, since no barrier or rate of breaking is calculated, and attachment happens only at the molecule's resonances, which aren't calculated either. A negative threshold means that the step gives out energy. To break a bond into neutrals or an ion pair, an electron usually has to excite the molecule first, which can take several eV more than the energy given. Only the breaks that are listed were calculated, and another, such as one within a ligand or the loss of H2 or HX, may need less.", "breaks": [{"parts": [{"species": "B(iPr)2", "name": "diisopropylboron", "spins": {"B(iPr)2": "doublet", "B(iPr)2⁺": "singlet", "B(iPr)2⁻": "singlet"}, "in_ωB97M-V_eV": {"adiabatic ionisation energy": 5.56, "adiabatic electron affinity": 0.29}}, {"species": "H", "name": "hydrogen atom", "spins": {"H": "doublet", "H⁺": "singlet", "H⁻": "singlet"}, "in_ωB97M-V_eV": {"adiabatic ionisation energy": 13.45, "adiabatic electron affinity": 0.76}}], "thresholds": [{"bond dissociation energy at 0 K": "BH(iPr)2 → B(iPr)2 + H", "eV": {"ωB97M-V": 4.48, "PBE0-D3(BJ)": 4.23, "r²SCAN-D4": 4.21, "B2GP-PLYP-D3(BJ)": 4.35, "CCSD(T)": 4.43}, "agreement": "They agree on its sign, and span 0.27 eV (6% of ωB97M-V's).", "of_which_eV": {"zero-point": -0.29, "spin–orbit": 0.0}}, {"dissociative ionisation": "e⁻ + BH(iPr)2 → B(iPr)2⁺ + H + 2 e⁻", "eV": {"ωB97M-V": 10.03, "PBE0-D3(BJ)": 9.95, "r²SCAN-D4": 9.99, "B2GP-PLYP-D3(BJ)": 10.0, "CCSD(T)": 10.18}, "agreement": "They agree on its sign, and span 0.23 eV (2% of ωB97M-V's).", "of_which_eV": {"zero-point": -0.28, "spin–orbit": 0.0}, "dissociation_energy_of_BH(iPr)2⁺_into_these_in_ωB97M-V_eV": 0.99}, {"dissociative ionisation": "e⁻ + BH(iPr)2 → B(iPr)2 + H⁺ + 2 e⁻", "eV": {"ωB97M-V": 17.93, "PBE0-D3(BJ)": 17.87, "r²SCAN-D4": 17.82, "B2GP-PLYP-D3(BJ)": 17.93, "CCSD(T)": 18.03}, "agreement": "They agree on its sign, and span 0.21 eV (1% of ωB97M-V's).", "of_which_eV": {"zero-point": -0.29, "spin–orbit": 0.0}, "dissociation_energy_of_BH(iPr)2⁺_into_these_in_ωB97M-V_eV": 8.89}, {"dissociative attachment": "e⁻ + BH(iPr)2 → B(iPr)2⁻ + H", "eV": {"ωB97M-V": 4.19, "PBE0-D3(BJ)": 4.14, "r²SCAN-D4": 4.12, "B2GP-PLYP-D3(BJ)": 4.19, "CCSD(T)": 4.07}, "agreement": "They agree on its sign, and span 0.12 eV (3% of ωB97M-V's).", "of_which_eV": {"zero-point": -0.35, "spin–orbit": 0.0}}, {"dissociative attachment": "e⁻ + BH(iPr)2 → B(iPr)2 + H⁻", "eV": {"ωB97M-V": 3.71, "PBE0-D3(BJ)": 3.65, "r²SCAN-D4": 3.53, "B2GP-PLYP-D3(BJ)": 3.84, "CCSD(T)": 3.7}, "agreement": "They agree on its sign, and span 0.31 eV (8% of ωB97M-V's).", "of_which_eV": {"zero-point": -0.29, "spin–orbit": 0.0}}, {"ion pair": "e⁻ + BH(iPr)2 → B(iPr)2⁺ + H⁻ + e⁻", "eV": {"ωB97M-V": 9.27, "PBE0-D3(BJ)": 9.36, "r²SCAN-D4": 9.31, "B2GP-PLYP-D3(BJ)": 9.49, "CCSD(T)": 9.46}, "agreement": "They agree on its sign, and span 0.22 eV (2% of ωB97M-V's).", "of_which_eV": {"zero-point": -0.28, "spin–orbit": 0.0}}]}, {"parts": [{"species": "BH(iPr)", "name": "hydrido(isopropyl)boron", "spins": {"BH(iPr)": "doublet", "BH(iPr)⁺": "singlet", "BH(iPr)⁻": "singlet"}, "in_ωB97M-V_eV": {"adiabatic ionisation energy, to BH(iPr)⁺ (rearranged)": 6.47, "adiabatic electron affinity": 0.22}, "notes": ["BH(iPr)⁺ has 1 new B–C contact at a bonding distance (1.75 Å)."]}, {"species": "iPr", "name": "isopropyl radical", "spins": {"iPr": "doublet", "iPr⁺": "singlet", "iPr⁻": "singlet"}, "in_ωB97M-V_eV": {"adiabatic ionisation energy": 7.24, "adiabatic electron affinity": -0.29}}], "thresholds": [{"bond dissociation energy at 0 K": "BH(iPr)2 → BH(iPr) + iPr", "eV": {"ωB97M-V": 4.19, "PBE0-D3(BJ)": 3.97, "r²SCAN-D4": 3.77, "B2GP-PLYP-D3(BJ)": 4.05, "CCSD(T)": 4.17}, "agreement": "They agree on its sign, and span 0.42 eV (10% of ωB97M-V's).", "of_which_eV": {"zero-point": -0.25, "spin–orbit": 0.0}}, {"dissociative ionisation": "e⁻ + BH(iPr)2 → BH(iPr)⁺ (rearranged) + iPr + 2 e⁻", "eV": {"ωB97M-V": 10.66, "PBE0-D3(BJ)": 10.59, "r²SCAN-D4": 10.4, "B2GP-PLYP-D3(BJ)": 10.67, "CCSD(T)": 10.84}, "agreement": "They agree on its sign, and span 0.44 eV (4% of ωB97M-V's).", "of_which_eV": {"zero-point": -0.25, "spin–orbit": 0.0}, "dissociation_energy_of_BH(iPr)2⁺_into_these_in_ωB97M-V_eV": 1.62}, {"dissociative ionisation": "e⁻ + BH(iPr)2 → BH(iPr) + iPr⁺ + 2 e⁻", "eV": {"ωB97M-V": 11.43, "PBE0-D3(BJ)": 11.34, "r²SCAN-D4": 11.19, "B2GP-PLYP-D3(BJ)": 11.39, "CCSD(T)": 11.58}, "agreement": "They agree on its sign, and span 0.39 eV (3% of ωB97M-V's).", "of_which_eV": {"zero-point": -0.24, "spin–orbit": 0.0}, "dissociation_energy_of_BH(iPr)2⁺_into_these_in_ωB97M-V_eV": 2.39}, {"dissociative attachment": "e⁻ + BH(iPr)2 → BH(iPr)⁻ + iPr", "eV": {"ωB97M-V": 3.96, "PBE0-D3(BJ)": 3.94, "r²SCAN-D4": 3.61, "B2GP-PLYP-D3(BJ)": 4.0, "CCSD(T)": 3.91}, "agreement": "They agree on its sign, and span 0.39 eV (10% of ωB97M-V's).", "of_which_eV": {"zero-point": -0.31, "spin–orbit": 0.0}}, {"dissociative attachment": "e⁻ + BH(iPr)2 → BH(iPr) + iPr⁻", "eV": {"ωB97M-V": 4.48, "PBE0-D3(BJ)": 4.37, "r²SCAN-D4": 4.19, "B2GP-PLYP-D3(BJ)": 4.4, "CCSD(T)": 4.4}, "agreement": "They agree on its sign, and span 0.29 eV (6% of ωB97M-V's).", "of_which_eV": {"zero-point": -0.3, "spin–orbit": 0.0}}, {"ion pair": "e⁻ + BH(iPr)2 → BH(iPr)⁺ (rearranged) + iPr⁻ + e⁻", "eV": {"ωB97M-V": 10.95, "PBE0-D3(BJ)": 11.0, "r²SCAN-D4": 10.83, "B2GP-PLYP-D3(BJ)": 11.02, "CCSD(T)": 11.07}, "agreement": "They agree on its sign, and span 0.24 eV (2% of ωB97M-V's).", "of_which_eV": {"zero-point": -0.3, "spin–orbit": 0.0}}]}], "notes": ["In ωB97M-V the lowest dissociative ionisation here is e⁻ + BH(iPr)2 → B(iPr)2⁺ + H + 2 e⁻, at 10.03 eV. It's the lowest in the other methods too.", "In ωB97M-V the lowest dissociative attachment here is e⁻ + BH(iPr)2 → B(iPr)2 + H⁻, at 3.71 eV. It's the lowest in the other methods too."]}, "structures": [{"species": "BH(iPr)2", "spin": "singlet", "in_ωB97X-D3(BJ)": {"parts": [{"part": "B", "count": 1, "Hirshfeld_charge_e": 0.16}, {"part": "H", "count": 1, "distances_Å": {"B–H": 1.21}, "Hirshfeld_charge_e": -0.07}, {"part": "iPr", "count": 2, "distances_Å": {"B–C": 1.57}, "Hirshfeld_charge_e": -0.04}], "angles_degrees": {"C–B–C": [122], "C–B–H": [119]}, "zero_point_energy_eV": 5.46, "atoms_Å": "B 0.000 0.000 0.000; H 0.664 0.473 -0.894; C -1.663 2.017 -0.107; C -1.460 0.535 0.221; C -2.316 -0.360 -0.704; H -2.718 2.319 0.008; H -1.058 2.665 0.549; H -1.364 2.231 -1.147; H -1.784 0.339 1.260; H -3.383 -0.094 -0.624; H -2.220 -1.429 -0.451; H -2.025 -0.237 -1.761; C 1.611 -2.054 0.173; C 0.630 -1.126 0.895; C 1.339 -0.338 2.021; H 1.115 -2.622 -0.631; H 2.428 -1.475 -0.291; H 2.067 -2.782 0.865; H -0.167 -1.728 1.368; H 0.639 0.301 2.584; H 1.814 -1.027 2.740; H 2.134 0.311 1.616"}}, {"species": "BH(iPr)2⁺", "spin": "doublet", "⟨S²⟩_in_ωB97M-V": 0.75, "starts_relaxed": {"by the learned potential": 26, "by DFT": 3}, "in_ωB97X-D3(BJ)": {"parts": [{"part": "B", "count": 1, "Hirshfeld_charge_e": 0.26, "Hirshfeld_spin": 0.18}, {"part": "H", "count": 1, "distances_Å": {"B–H": 1.185}, "Hirshfeld_charge_e": -0.01, "Hirshfeld_spin": 0.0}, {"part": "iPr", "count": 1, "distances_Å": {"B–C": 1.621}, "Hirshfeld_charge_e": 0.39, "Hirshfeld_spin": 0.42}, {"part": "iPr", "count": 1, "distances_Å": {"B–C": 1.608}, "Hirshfeld_charge_e": 0.37, "Hirshfeld_spin": 0.39}], "angles_degrees": {"C–B–C": [110], "C–B–H": [125, 126]}, "zero_point_energy_eV": 5.363, "atoms_Å": "B 0.000 0.000 0.000; H 0.641 0.468 -0.880; C -1.649 1.732 0.332; C -1.596 0.206 0.188; C -2.100 -0.381 -1.136; H -2.720 2.004 0.379; H -1.186 2.086 1.265; H -1.201 2.256 -0.524; H -2.046 -0.297 1.051; H -3.193 -0.213 -1.156; H -1.942 -1.468 -1.205; H -1.662 0.113 -2.014; C 1.132 -2.101 0.368; C 0.565 -0.930 1.183; C 1.591 0.018 1.818; H 0.347 -2.696 -0.123; H 1.870 -1.778 -0.381; H 1.644 -2.768 1.086; H -0.169 -1.276 1.920; H 1.121 0.879 2.317; H 2.117 -0.562 2.598; H 2.340 0.376 1.097"}}], "notes_on_the_results": {"doubts": ["The methods disagree on the spin of BH(iPr)⁻: the triplet is lower in PBE0-D3(BJ) and r²SCAN-D4, by up to 0.10 eV. The relaxed BH(iPr)⁻ is taken as the singlet in every method."]}, "run_times": ["ωB97X-D3(BJ) relaxations of a neutral species, with its vibrations, and its single points in four functionals and with spin–orbit coupling, and its ions at that structure, its Hartree–Fock orbitals and its dipole in small fields, in PySCF, 2 runs (21 to 22 atoms): 584 to 912 s each on 8 vCPUs (AMD EPYC).", "CCSD(T) in a quadruple-zeta basis, in PySCF, 9 runs (21 to 22 atoms): 312 to 4,834 s each on 16 vCPUs (AMD EPYC, Intel Xeon).", "search over the ions' shapes, conformers and spins, with the learned potential OrbMol-v2, 4 runs (10 to 22 atoms): 55 to 115 s each on 4 vCPUs (AMD EPYC).", "ωB97X-D3(BJ) relaxations of a cation, with its vibrations, and its single points in four functionals and with spin–orbit coupling, in PySCF, 2 runs (21 to 22 atoms): 495 to 850 s each on 8 vCPUs (AMD EPYC, Intel Xeon).", "ωB97X-D3(BJ) relaxations of an anion, in PySCF (22 atoms): 977 s on 8 vCPUs (AMD EPYC).", "ωB97X-D3(BJ) relaxations of an anion, with its vibrations, and its single points in four functionals and with spin–orbit coupling, in PySCF (21 atoms): 861 s on 8 vCPUs (AMD EPYC).", "ωB97X-D3(BJ) relaxations of a neutral species, with its vibrations, and its single points in four functionals and with spin–orbit coupling, and its ions at that structure, its Hartree–Fock orbitals and its dipole in small fields, in PySCF, 3 runs (1 to 12 atoms): 6 to 943 s each on 4 vCPUs (AMD EPYC, Intel Xeon).", "CCSD(T) in a quadruple-zeta basis, in PySCF, 6 runs (1 to 10 atoms): 4 to 134 s each on 4 vCPUs (AMD EPYC).", "ωB97X-D3(BJ) relaxations of a cation, with its vibrations, and its single points in four functionals and with spin–orbit coupling, in PySCF, 3 runs (1 to 12 atoms): 4 to 554 s each on 4 vCPUs (AMD EPYC).", "ωB97X-D3(BJ) relaxations of an anion, with its vibrations, and its single points in four functionals and with spin–orbit coupling, in PySCF, 3 runs (1 to 12 atoms): 4 to 1,194 s each on 4 vCPUs (AMD EPYC).", "search over shapes, conformers and spins, with the learned potential OrbMol-v2 (12 atoms): 24 s on 4 vCPUs (AMD EPYC).", "CCSD(T) in a quadruple-zeta basis, in PySCF, 3 runs (12 atoms): 49 to 238 s each on 8 vCPUs (AMD EPYC, Intel Xeon)."]}